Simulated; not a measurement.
{"formula": "Sc2O3", "space_group": "Ia-3", "property": "the electronic and static permittivities, Born charges and optical vibrations at Γ", "method": {"name": "the dielectric response, starting from the crystal as relaxed in PBE+D3", "program": "our DFT code", "run_in": "PBE+D3", "as_run": ["Our DFT code calculated the response to a field and the vibrations at Γ by perturbation theory in PBE+D3, for the relaxed crystal."], "by_quantity": ["birefringence: PBE+D3, of the electrons alone, at long wavelengths; in size", "refractive index: PBE+D3, of the electrons alone, at long wavelengths"], "in_general": "Perturbation theory gives the electronic permittivity and, except in most magnets, the Born charges. Where it can't take the ground state's functional, another stands in. Harmonic vibrations give the ions' part. Against measurements, r²SCAN's electronic permittivity was typically 5% off (HSE06's 2%), at worst 31% high or 66% low, and the top frequency 3%. Across 120 crystals, r²SCAN's static permittivity was typically 4% off below 20, and 21% above. Our DFT code gives the electrons' response and force constants. A repeat uses VASP. Our own scripts take slopes where runs give only forces or Berry phases, impose symmetry and sum rules, find the modes, and apply Gonze and Lee's formulas."}, "notes": ["Our DFT code calculated the response to a field and the vibrations at Γ by perturbation theory in PBE+D3, for the relaxed crystal."], "values": {"electronic_permittivity": 4.6, "static_permittivity": 16.9, "refractive_index": 2.145, "birefringence": 0, "lowest_optical_vibration_at_Γ_in_cm⁻¹": 157, "highest_vibration_at_Γ_without_the_longitudinal_shift_in_cm⁻¹": 655, "highest_vibration_at_Γ_with_the_longitudinal_shift_in_cm⁻¹": 702}, "structure": {"cell": {"a": 9.828}, "sites": [["Sc", "8a", 0, 0, 0], ["Sc", "24d", 0.2861, 0, 0.25], ["O", "48e", 0.0953, 0.1419, 0.631]], "relaxed_in": "PBE+D3", "starting_structure": "a measured one from the Crystallography Open Database"}, "notes_on_the_results": {"notes": ["Electronic permittivity ε∞, with the ions held: 4.60. Well below the gap and above the vibrations, the mean gives a refractive index of 2.145.", "Born charges in e, as means over directions: Sc1 +3.90 (principal values +2.90, +4.41 and +4.41), Sc2 +3.75 (principal values +3.35, +3.58 and +4.31), O −2.52 (principal values −3.05, −2.34 and −2.19).", "Static permittivity, with the ions free and the cell held: 16.9. Of the 12.3 that the ions add to the mean, 4.03 comes from the vibration at 345 cm⁻¹ (kinetic energy 80% O and 20% Sc), 3.40 from that at 395 cm⁻¹ (73% O and 27% Sc) and 1.43 from that at 319 cm⁻¹ (68% O and 32% Sc). The lowest vibration that adds 0.1 or more is at 242 cm⁻¹ (92% Sc), and adds 0.36. The polar vibrations' mean frequency, weighted by what each adds and taken over inverse squares, is 342 cm⁻¹.", "Optical vibrations at Γ, without the longitudinal shift, run from 157 to 655 cm⁻¹, and number 117. The lowest one's kinetic energy is 87% Sc and 13% O, and the highest one's 90% O and 10% Sc. With the field that a long polar wave brings, the highest frequency in any direction is 702 cm⁻¹, and that vibration's kinetic energy is 71% O and 29% Sc."]}, "run_times": {"this_calculation": ["Our DFT code, PBE+D3 DFPT Γ-point phonons, permittivity and Born charges with their ground state (40 atoms, 3×3×3 k-mesh): 9.0 min on 16 vCPUs (Intel Xeon)."]}}